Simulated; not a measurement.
{"formula": "TlNdP2S7", "space_group": "P2_1/c", "property": "refractive index and optical absorption", "method": {"name": "r²SCAN+rVV10 by independent particles, moved to HSE06's gap, without excitons, local fields, phonons or spin–orbit coupling", "program": "our DFT code", "known_error": "We have no test with 4f electrons held in the core, and in our tests on 54 other crystals with direct gaps over 1.2 eV, it missed the refractive index measured below the gap by 3% on average."}, "notes": ["If p, d or f levels of Tl form a band edge, spin–orbit coupling mixes them, which can brighten a weak or forbidden transition, though not one that parity forbids. The 4f electrons of Nd are held in the core, so every transition from or to them is missing, and the real crystal can absorb light below these onsets.", "The onsets share the error of HSE06's gap. In our tests on six semiconductors with 4f electrons in the core, HSE06's gap was narrower than the measured one, mostly an edge of absorption, by 0.35 eV on average and by up to 0.6.", "The remaining notes are on the crystal's structure and ground state.", "Nd is calculated as trivalent, with its 4f electrons held in the core, so their moment and levels are left out. Its PAW file is pslibrary's, regenerated with an added f projector that was set by agreement with VASP.", "The gap in r²SCAN+rVV10 is usually too narrow, but the 4f levels that are left out, above all Pr's and Tb's, can really lie inside a wide gap, and make the real one narrower still.", "The ground state's values with spin–orbit coupling are our DFT code's without it, plus the changes that VASP finds in r²SCAN, since our DFT code can't add it with our PAW files that hold 4f electrons in the core."], "structure": {"cell": {"a": 9.633, "b": 12.268, "c": 9.019, "beta": 90.37}, "sites": [["Tl", "4e", 0.1056, 0.1898, 0.1262], ["Nd", "4e", 0.3551, 0.643, 0.6075], ["P", "4e", 0.2213, 0.5991, 0.9768], ["P", "4e", 0.3124, 0.0384, 0.8003], ["S", "4e", 0.1228, 0.7048, 0.1115], ["S", "4e", 0.1249, 0.5544, 0.789], ["S", "4e", 0.1597, 0.523, 0.4278], ["S", "4e", 0.2476, 0.0569, 0.5764], ["S", "4e", 0.3503, 0.1959, 0.8547], ["S", "4e", 0.4093, 0.6652, 0.9285], ["S", "4e", 0.4819, 0.5596, 0.3181]], "relaxed_in": "r²SCAN+rVV10", "starting_structure": "a calculated one from the Materials Project"}, "values": {"refractive_index_at_long_wavelengths": 2.4, "electronic_permittivity": 5.76, "refractive_index_at_589_nm": 2.52, "refractive_index_at_589_nm_by_polarisation": {"nearly perpendicular to the bc plane": 2.49, "along b": 2.52, "at 3° from c": 2.56}, "birefringence_at_long_wavelengths": 0.061, "birefringence_at_589_nm": 0.077, "abbe_number": 15, "onset_of_direct_absorption_at_1_per_μm_eV": 3.6, "onset_above_band_gap_eV": 0.25, "onset_of_direct_absorption_at_10_per_μm_eV": 3.94, "direct_absorption_at_589_nm_per_μm": 0, "efficiency_of_an_ideal_solar_cell_0.5_μm_thick_by_direct_absorption_percent": 1.0}, "ground_state": {"method": "r²SCAN+rVV10", "program": "our DFT code", "energy_above_hull_meV_per_atom": 0, "magnetic_order_without_4f_moments": "none"}, "notes_on_the_results": {"notes": ["Every transition is moved up by 0.64 eV, which makes the least direct gap 3.36 eV, as in HSE06. That is also its band gap, to within 0.02 eV.", "The transition across r²SCAN+rVV10's least direct gap, at Γ, is weak: its Kane energy 2|p|²/m is 0.09 eV, as a mean over polarisations. The first transition at that point whose mean Kane energy is 1 eV or more lies 0.93 eV higher.", "The polarisations' onsets lie close together: their spread, from where one reaches 1 per μm to where all do, is 0.08 eV.", "Up to 10 eV, the mean ε₂, smoothed by 0.1 eV, has a peak of 8.5 at 5.5 eV."]}, "run_times": {"this_property": ["Our DFT code, HSE06 single point with band energies (44 atoms, 6 k-points, bands at 7 k-points): 6.5 min on 32 vCPUs (AMD EPYC).", "Our DFT code, r²SCAN+rVV10 single point with independent-particle optics (44 atoms, 3×3×3 k-mesh, 366 bands, k·p interpolation between the k-points): 85 s on 16 vCPUs (AMD EPYC).", "Our DFT code, r²SCAN+rVV10 single point with independent-particle optics (44 atoms, 3×3×3 k-mesh, 1 k-point for the optics, 106 empty bands): 56 s on 16 vCPUs (AMD EPYC).", "Together these used 4.1 vCPU-hours."]}}